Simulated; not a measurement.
{"formula": "Y4RuCu2Zn", "space_group": "R-3m", "property": "relaxed structure and formation energy", "method": {"name": "r²SCAN", "program": "dft", "known_error": "On alloys and other crystals with few anions or none in our tests, it missed measured formation enthalpies by 0.05 eV per atom and volumes by 1.5% on average. Its competing phases and elements may have used any of our builds. Put on one zero, their energies agreed within 0.13 meV per atom in nine of ten, but about one magnetic run in fifty ended in another state."}, "notes": ["A learned potential took the relaxation's first steps, and DFT finished it. No distortion of lower symmetry was looked for, except any that an order of spins or orbitals brings, so the crystal may be unstable against one.", "The hull is built from a list of measured and predicted phases of these elements, in the same method. Most of those were relaxed by a learned potential and then loosely by DFT, which in a few left the potential's cell as it was.", "In our tests the cohesive energies of 22 transition metals missed by 0.4 eV per atom on average, and a compound carries its elements' errors in proportion.", "The states at the Fermi level are averaged over about 0.1 eV.", "A label such as Y1 counts that element's sites, in the structure's order.", "The formation energy is relative to hcp Y (ferromagnetic in r²SCAN, unlike the real metal; the moments lower that metal by about 40 meV per Y atom), hcp Ru, fcc Cu and hcp Zn.", "Our list of phases has no other structure of this formula, so none was compared."], "structure": {"cell": {"a": 4.917, "c": 23.98}, "sites": [["Y", "6c", 0, 0, 0.1205], ["Y", "6c", 0, 0, 0.3712], ["Ru", "3a", 0, 0, 0], ["Cu", "6c", 0, 0, 0.2476], ["Zn", "3b", 0, 0, 0.5]], "relaxed_in": "r²SCAN", "before_relaxation": {"source": "a calculated one from the Alexandria database", "space_group": "R-3m", "cell": {"a": 4.947, "c": 24.098}, "sites": [["Y", "6c", 0, 0, 0.1204], ["Y", "6c", 0, 0, 0.3709], ["Ru", "3a", 0, 0, 0], ["Cu", "6c", 0, 0, 0.2465], ["Zn", "3b", 0, 0, 0.5]]}}, "values": {"formation_energy_eV_per_atom": -0.31, "energy_above_hull_meV_per_atom": 10, "cohesive_energy_eV_per_atom": 4.31, "band_gap_eV": 0.0, "states_at_fermi_level_per_eV_per_atom": 0.66, "unenhanced_sommerfeld_coefficient_mJ_per_K2_per_mol_of_atoms": 1.55, "density_g_per_cm3": 6.44, "volume_Å3_per_atom": 20.92, "magnetic_order": "none", "dimensions_of_bonding": 3, "is_polar": false, "nearest_neighbours_Å": {"Y–Ru": 2.89, "Y–Cu": 2.96, "Y–Zn": 3.05}, "neighbours": {"Y1": "1 Ru at 2.89 Å, 4 Cu (3 at 2.96 and 1 at 3.05 Å), 3 Zn at 3.05 Å and 6 Y (3 at 3.46 and 3 at 3.60 Å)", "Y2": "4 Cu (1 at 2.96 and 3 at 3.06 Å), 3 Ru at 2.98 Å, 1 Zn at 3.09 Å and 6 Y (3 at 3.37 and 3 at 3.46 Å)", "Ru": "8 Y (2 at 2.89 and 6 at 2.98 Å) [cube]", "Cu": "8 Y (4 at 2.96, 1 at 3.05 and 3 at 3.06 Å) and 3 Zn at 3.44 Å", "Zn": "8 Y (6 at 3.05 and 2 at 3.09 Å) and 6 Cu at 3.44 Å"}, "shortest_distances_of_other_pairs_Å": {"Ru–Cu": 3.51}, "lowest_mixture_of_other_formulas": [{"formula": "YCu", "space_group": "Pnma", "share_of_atoms": 0.375, "formation_energy_eV_per_atom": -0.242, "structure_is_from": "the Materials Project"}, {"formula": "Y3RuZn2", "space_group": "Cmmm", "share_of_atoms": 0.375, "formation_energy_eV_per_atom": -0.401, "structure_is_by_analogy": true}, {"formula": "Y2RuCu", "space_group": "P4/mmm", "share_of_atoms": 0.25, "formation_energy_eV_per_atom": -0.316, "structure_is_from": "OQMD"}], "energy_above_that_mixture_meV_per_atom": 10}, "notes_on_the_results": {"notes": ["No lower state came from starting with parallel spins."]}, "run_times": {"relaxation_and_ground_state": ["The learned potential PET-MAD, first guess at the structure, which DFT may not use (8 atoms): 16 s on 4 vCPUs (AMD EPYC).", "r²SCAN single point, 5 runs (8 atoms): from 7 s (196 k-points, light settings) to 13 s (500 k-points) on 4 vCPUs (AMD EPYC), summing to 54 s.", "r²SCAN relaxation (8 atoms, 256 k-points, 4 steps): 8 s on 16 vCPUs (AMD EPYC).", "r²SCAN single point with band energies (8 atoms, 256 k-points, bands at 150 k-points): 9 s on 16 vCPUs (AMD EPYC).", "Together these used 9.2 vCPU-minutes."]}}